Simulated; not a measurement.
{"material": "amorphous Zr₂Al₂O₇", "defect": "Cl in place of O", "method": "These results are calculated by density functional theory, in the hybrid HSE06 unless a key names another functional. The film is modelled by 6 periodic cells, with no surface, which were chosen from 8 for a low energy and a wide gap. First the learned potential PET-MAD-S 1.6 quenched them from the melt at about 60 K/ps, with springs to keep hot anions from pairing. r²SCAN then aged each by keeping whichever of over 100 local disturbances lowered it, and r²SCAN+rVV10 relaxed it to zero stress. Plain r²SCAN then relaxed its atoms once more. Each site is a random O atom of a cell. The film only relaxes about the defect, and isn't melted or annealed with it, so an impurity that was there during growth may be bonded otherwise. Our plane-wave PAW DFT code relaxed each charge at fixed volume and spin, first in r²SCAN (500 eV) from distorted starts and from the neighbouring charges' structures, and then in HSE06 (450 eV) from the best of those, at Γ. Spin–orbit coupling and zero-point motion are left out. Charged cells have Kumagai and Oba's correction, and vertical levels that of Gake et al., both in our own code, with the film's dielectric constants from perturbation theory in r²SCAN, at Γ in one to three of its cells.", "known_error": "In our tests, mostly on vacancies, H and main-group guests in oxides and nitrides, a site's thermodynamic level in HSE06 moved by 0.05 eV in VASP at the same structures (root mean square), by 0.2 in a cell four times as large, and by 0.2 with 60% more starts, which moved a mean of six sites by 0.1. Most hardly moved, and a few by 1 eV or more. Those starts moved HSE06's vertical levels by 0.4 eV, and formation energies in both HSE06 and r²SCAN by 0.2, apart from two sites in Si₃N₄. Where we compared them, HSE06's gaps of such cells lay from about 1.5 eV under measured ones (SiO₂ and AlN) to about 1 over (Nb₂O₅), so whether a level near an edge is in a real film's gap isn't settled.", "check_against_measurements": "In HSE06, eleven vertical levels in amorphous oxides were 0.9 eV from measured absorption, photoemission and detrapping energies (root mean square), which misses our bar of 0.6, though an absorption also has the attraction that these leave out. The error in a change was 1.2 eV, against 2.1 for predicting none. HSE06's thermodynamic levels in two silicate glasses failed against redox potentials in melts: under 80% of pairs were in order, and changes were worse than predicting none. A melt compensates each charge and these cells don't, and the errors follow the defect's charge, by about 1 eV for each unit.", "definitions": "A level is the Fermi level at which two relaxed charges are equal in energy, whatever barrier lies between them. A vertical level keeps the atoms of its first charge, and has no attraction between electron and hole. Each method's edges are its own highest filled and lowest empty levels of the same cell with nothing added. They can be tail states, and they and the film's own traps can lie on the miscoordinated atoms that a fast quench leaves. U is the level at which a charge gains an electron less that at which it loses one. It is given only at sites where every carrier is on or beside the defect, so its mean needn't be the difference of the mean levels. A carrier counts as spread if under about half of it lies in a sphere of 15 atoms' volume. So small a cell can't hold a shallow, hydrogen-like state. A state with no unpaired electron is spin-restricted. Each method has its own state of each charge, which is the lowest that it found, except that one with a spread carrier has to be 0.7 eV lower to count, and one with a carrier trapped elsewhere 0.5 eV. Charges that weren't tried can be lower, as the film itself can trap further carriers. A bond is any contact within 0.45 Å of the covalent radii's sum that no third atom bridges at over 80°. Formation energies have the Fermi level at the method's own valence edge, and exchange atoms with Cl₂ molecules and O₂ molecules. They leave out what the glass itself gained, where undoing the defect shows a gain. An atom's spin or share is that in its Voronoi cell.", "charges_tried": ["+1", "0", "−1"], "site": "3 of 6", "place_angstrom": [9.52, 5.05, 0.88], "bonds_of_the_O_that_was_there_in_r2scan": "Al at 1.85, Zr at 2.13, Zr at 2.34, Zr at 2.36 Å", "the_host_cells_atoms_by_number_of_bonds_in_r2scan": {"Al": {"4": 6, "5": 11, "6": 3}, "O": {"2": 1, "3": 41, "4": 27, "5": 1}, "Zr": {"6": 5, "7": 9, "8": 6}}, "structure_before_relaxing_made_from_the_r2scan_host": {"lattice_angstrom": [[10.714, -0.112, -0.117], [-0.111, 10.955, 0.181], [-0.117, 0.184, 10.579]], "positions_angstrom": {"Al1": [8.22, 5.97, 4.53], "Al2": [-0.12, 9.54, 8.45], "Al3": [1.67, 11.92, 8.99], "Al4": [3.03, 5.37, 9.95], "Al5": [2.36, 6.04, 5.57], "Al6": [3.88, 1.42, 3.73], "Al7": [2.24, 8.37, 7.06], "Al8": [3.09, 9.42, 4.25], "Al9": [5.32, 5.04, 1.35], "Al10": [0.44, 10.5, 5.94], "Al11": [8.19, 6.18, 1.5], "Al12": [6.21, 10.92, 4.42], "Al13": [10.07, 7.25, 6.2], "Al14": [9.05, 4.87, 7.51], "Al15": [2.43, 8.72, 9.98], "Al16": [0.48, 9.7, 2.77], "Al17": [6.4, 0.67, 9.99], "Al18": [9.58, 0.92, 4.0], "Al19": [8.04, 8.99, 10.18], "Al20": [10.27, 1.46, 7.39], "O21": [3.46, 7.43, 6.14], "O22": [1.35, 4.75, 6.34], "O23": [5.18, 2.95, 7.46], "O24": [4.55, 4.38, 10.53], "O25": [7.58, 3.0, 1.59], "O26": [10.49, 10.19, 4.18], "O27": [0.03, 1.33, 9.42], "O28": [7.52, 8.66, 8.51], "O29": [3.18, 10.85, 3.2], "O30": [9.71, 9.64, 9.77], "O31": [1.08, 7.31, 6.11], "O32": [3.54, 7.08, 9.63], "O33": [7.69, 10.77, 10.78], "O34": [8.66, 0.64, 7.5], "O35": [5.28, 4.23, 2.88], "O36": [8.04, 10.95, 4.48], "O37": [4.25, 8.09, 3.63], "O38": [9.62, 4.55, 9.16], "O39": [3.62, 9.01, 1.01], "O40": [9.45, 2.41, 0.06], "O41": [1.24, 5.3, 9.75], "O42": [9.86, 9.13, 6.68], "O43": [9.32, 5.28, 5.77], "O44": [4.66, 10.03, 5.07], "O45": [3.22, 2.28, 2.34], "O46": [9.79, 1.19, 2.27], "O47": [10.56, 1.17, 5.52], "O48": [6.85, 3.41, 5.56], "O49": [5.54, 9.14, 7.09], "O50": [0.85, 3.25, 1.36], "O51": [8.86, 7.26, 0.18], "O52": [2.43, 5.87, 3.78], "O53": [8.99, 2.66, 4.07], "O54": [9.31, 3.02, 7.04], "O55": [4.94, 0.8, 0.14], "O56": [1.74, 8.62, 3.27], "O57": [7.41, 7.53, 2.46], "O58": [2.77, 5.2, 1.28], "O59": [2.07, 10.51, 10.01], "O60": [8.18, 5.06, 3.06], "O61": [6.55, 6.13, 5.12], "O62": [6.73, 2.38, 9.48], "O63": [6.9, 5.35, 0.56], "O64": [1.14, 8.31, 8.6], "O65": [1.11, 2.54, 7.71], "O66": [3.78, 1.5, 5.49], "O67": [9.22, 7.45, 4.58], "O68": [6.28, -2.27, 10.36], "O69": [6.42, 0.61, 5.99], "O70": [7.17, 8.8, 5.33], "O71": [0.19, 4.42, 3.54], "O72": [3.35, 1.3, 7.99], "O73": [9.58, 9.36, 1.94], "O74": [1.88, 2.93, 4.71], "O75": [3.47, 9.21, 8.28], "O76": [1.38, 7.54, 0.54], "O77": [9.65, 6.64, 7.86], "O78": [4.77, 6.65, 1.66], "O79": [1.06, -0.05, 1.41], "O80": [2.39, 2.13, 10.19], "O81": [5.61, 6.62, 7.51], "O82": [6.43, 9.87, 2.97], "O83": [0.66, 10.96, 7.73], "O84": [7.36, 4.45, 8.02], "O85": [3.86, 4.81, 5.86], "O86": [3.2, 4.16, 8.53], "O87": [5.94, 11.2, 8.5], "O88": [2.13, 9.81, 5.86], "O89": [5.67, 1.46, 3.52], "Zr90": [3.04, 0.32, 0.98], "Zr91": [10.71, 3.5, 5.26], "Zr92": [9.77, 0.45, 11.0], "Zr93": [5.72, 4.83, 6.61], "Zr94": [4.5, 0.0, 6.83], "Zr95": [7.2, 2.18, 7.24], "Zr96": [2.76, 7.1, 2.16], "Zr97": [7.54, 9.91, 7.02], "Zr98": [5.23, 8.06, 8.8], "Zr99": [9.63, 3.32, 2.13], "Zr100": [2.14, 3.94, 2.8], "Zr101": [8.36, 9.04, 3.54], "Zr102": [10.45, 6.58, 9.86], "Zr103": [5.53, 8.5, 1.83], "Zr104": [5.37, 7.84, 5.46], "Zr105": [7.83, 4.01, 10.19], "Zr106": [4.36, 2.7, 9.4], "Zr107": [0.49, 3.38, 9.95], "Zr108": [6.79, 3.18, 3.46], "Zr109": [2.87, 3.12, 6.61], "Cl110": [9.52, 5.05, 0.88]}}, "gap_in_hse06_ev": 5.06, "gap_in_r2scan_ev": 3.94, "levels": [{"charges": "+1/0", "above_valence_edge_in_hse06_ev": 3.79, "below_conduction_edge_in_hse06_ev": 1.27, "above_valence_edge_in_r2scan_ev": 2.96, "notes_on_hse06": ["Here a carrier lies mainly on the film's atoms beyond the defect's first neighbours at charge 0, in a trap that the film has anyway or that the defect made."]}, {"charges": "0/−1", "above_valence_edge_in_hse06_ev": 4.43, "below_conduction_edge_in_hse06_ev": 0.63, "above_valence_edge_in_r2scan_ev": 3.67, "notes_on_hse06": ["Here a carrier lies mainly on the film's atoms beyond the defect's first neighbours at charge 0, in a trap that the film has anyway or that the defect made."]}], "gained_by_the_glass_itself_in_hse06_ev": 0.08, "gained_by_the_glass_itself_in_r2scan_ev": 0.05, "states_in_hse06": [{"charge": "+1", "unpaired_electrons": 0, "lowest_of_the_charges_tried_at_fermi_levels": "below 3.79 eV", "formation_energy_in_hse06_ev": -0.82, "formation_energy_in_r2scan_ev": -0.16, "correction_included_in_hse06_ev": 0.28, "bonds_of_the_added_Cl": "Al at 2.41, Zr at 2.69, Zr at 2.77 Å", "unpaired_electrons_tried_in_either_method": [0], "starts": {"HSE06": 1, "r²SCAN": 8}, "largest_force_ev_per_angstrom": 0.043, "relaxed_positions_of_atoms_that_moved_over_0.15_angstrom": {"Al1": [8.18, 5.98, 4.67], "Al4": [2.86, 5.55, 9.79], "Al5": [2.44, 5.9, 5.43], "Al6": [3.76, 1.56, 3.76], "Al7": [2.29, 8.24, 6.98], "Al11": [8.11, 6.31, 1.67], "Al14": [8.99, 4.92, 7.76], "Al17": [6.36, 0.44, 9.9], "O21": [3.55, 7.35, 6.01], "O22": [1.43, 4.48, 6.0], "O24": [5.33, 3.93, 10.58], "O30": [9.79, 9.49, 9.77], "O31": [1.15, 7.09, 6.13], "O37": [4.19, 8.17, 3.51], "O38": [9.39, 4.78, 9.56], "O41": [1.11, 5.37, 9.6], "O43": [9.24, 5.15, 5.88], "O45": [3.29, 2.17, 2.05], "O49": [5.53, 8.92, 6.96], "O50": [0.84, 3.31, 1.19], "O52": [2.48, 5.82, 3.6], "O54": [9.42, 3.07, 7.33], "O57": [7.35, 7.62, 2.6], "O58": [3.19, 5.07, 1.0], "O61": [6.52, 6.17, 5.31], "O62": [6.72, 2.09, 9.28], "O63": [7.0, 5.37, 0.7], "O66": [3.58, 1.2, 5.57], "O69": [6.33, 0.58, 6.12], "O71": [0.47, 3.67, 3.63], "O74": [2.93, 3.06, 4.36], "O76": [1.51, 7.57, 0.47], "O81": [5.66, 6.43, 8.02], "O84": [7.33, 4.32, 8.09], "O85": [3.87, 4.84, 6.01], "O86": [3.37, 4.26, 8.72], "O87": [5.82, 10.61, 8.59], "O89": [5.59, 1.57, 3.66], "Zr91": [10.46, 3.52, 5.38], "Zr93": [5.67, 4.91, 6.81], "Zr94": [4.42, -0.18, 6.84], "Zr99": [9.68, 3.12, 2.15], "Zr100": [2.35, 3.85, 2.61], "Zr102": [10.49, 6.79, 9.83], "Zr104": [5.36, 7.9, 5.23], "Zr105": [7.44, 3.83, 10.3], "Zr107": [0.34, 3.42, 9.87], "Zr108": [6.7, 3.31, 3.5], "Zr109": [3.0, 2.99, 6.49], "Cl110": [10.46, 5.76, 1.8]}}, {"charge": "0", "unpaired_electrons": 1, "carriers": "some trapped elsewhere in the film", "lowest_of_the_charges_tried_at_fermi_levels": "above 3.79 eV and below 4.43 eV", "formation_energy_in_hse06_ev": 2.97, "formation_energy_in_r2scan_ev": 2.8, "bonds_of_the_added_Cl": "Al at 2.51, Zr at 2.71, Zr at 2.81, Zr at 3.14 Å", "atoms_with_most_spin": [{"atom": "Zr99", "spin": 0.34, "from_the_added_atom_angstrom": 2.8, "bonds": "O at 2.09, O at 2.13, O at 2.14, O at 2.20, O at 2.20, O at 2.24, O at 2.49, Cl at 2.81 Å"}, {"atom": "Zr105", "spin": 0.3, "from_the_added_atom_angstrom": 4.2, "bonds": "O at 2.07, O at 2.10, O at 2.20, O at 2.21, O at 2.24, O at 2.33, O at 2.34 Å"}], "other_minima": [{"uncorrected_energy_over_this_in_hse06_ev": 0.87, "unpaired_electrons": 1, "carriers": "on or beside the defect"}], "unpaired_electrons_tried_in_either_method": [1], "starts": {"HSE06": 4, "r²SCAN": 13}, "largest_force_ev_per_angstrom": 0.015, "relaxed_positions_of_atoms_that_moved_over_0.15_angstrom": {"Al4": [2.88, 5.54, 9.8], "Al5": [2.44, 5.89, 5.45], "Al6": [3.72, 1.56, 3.78], "Al7": [2.29, 8.24, 6.98], "Al11": [8.13, 6.26, 1.65], "Al14": [9.0, 4.93, 7.75], "Al17": [6.37, 0.44, 9.92], "O21": [3.54, 7.35, 6.03], "O22": [1.42, 4.48, 6.03], "O24": [5.29, 3.93, 10.62], "O25": [7.52, 2.85, 1.74], "O29": [3.05, 10.94, 3.25], "O30": [9.8, 9.42, 9.76], "O31": [1.15, 7.09, 6.12], "O38": [9.44, 4.79, 9.53], "O41": [1.14, 5.38, 9.6], "O43": [9.23, 5.15, 5.86], "O45": [3.26, 2.18, 2.08], "O49": [5.53, 8.94, 6.97], "O50": [0.81, 3.34, 1.18], "O52": [2.5, 5.81, 3.63], "O54": [9.42, 3.06, 7.32], "O57": [7.38, 7.58, 2.61], "O58": [3.17, 5.06, 1.02], "O62": [6.72, 2.08, 9.29], "O63": [6.92, 5.41, 0.74], "O66": [3.57, 1.2, 5.59], "O69": [6.34, 0.57, 6.14], "O71": [0.43, 3.73, 3.63], "O74": [2.87, 3.04, 4.39], "O76": [1.54, 7.59, 0.45], "O81": [5.68, 6.47, 7.94], "O85": [3.88, 4.83, 6.01], "O86": [3.38, 4.25, 8.72], "O87": [5.82, 10.58, 8.63], "O89": [5.55, 1.54, 3.69], "Zr91": [10.46, 3.52, 5.36], "Zr93": [5.7, 4.89, 6.79], "Zr94": [4.43, -0.18, 6.86], "Zr100": [2.29, 3.86, 2.62], "Zr102": [10.51, 6.8, 9.82], "Zr104": [5.36, 7.89, 5.26], "Zr105": [7.48, 3.87, 10.39], "Zr107": [0.31, 3.43, 9.87], "Zr109": [3.0, 2.99, 6.52], "Cl110": [10.6, 5.86, 1.84]}}, {"charge": "−1", "unpaired_electrons": 0, "carriers": "on or beside the defect", "lowest_of_the_charges_tried_at_fermi_levels": "above 4.43 eV", "formation_energy_in_hse06_ev": 7.41, "formation_energy_in_r2scan_ev": 6.47, "correction_included_in_hse06_ev": -0.08, "bonds_of_the_added_Cl": "Al at 2.62, Zr at 2.73, Zr at 2.86, Zr at 2.95, Zr at 3.19 Å", "other_minima": [{"uncorrected_energy_over_this_in_hse06_ev": 0.28, "unpaired_electrons": 2, "carriers": "some trapped elsewhere in the film"}], "unpaired_electrons_tried_in_either_method": [0, 2], "starts": {"HSE06": 2, "r²SCAN": 23}, "largest_force_ev_per_angstrom": 0.017, "relaxed_positions_of_atoms_that_moved_over_0.15_angstrom": {"Al4": [2.89, 5.53, 9.8], "Al5": [2.45, 5.88, 5.46], "Al6": [3.72, 1.57, 3.78], "Al7": [2.29, 8.24, 6.98], "Al9": [5.13, 5.01, 1.31], "Al14": [9.0, 4.94, 7.72], "Al17": [6.39, 0.44, 9.92], "O21": [3.55, 7.33, 6.06], "O22": [1.42, 4.49, 6.06], "O24": [5.26, 3.88, 10.67], "O25": [7.49, 2.83, 1.74], "O29": [3.05, 10.95, 3.25], "O30": [9.82, 9.35, 9.75], "O31": [1.15, 7.1, 6.1], "O33": [7.78, 10.67, 10.69], "O38": [9.48, 4.8, 9.46], "O41": [1.16, 5.39, 9.59], "O43": [9.24, 5.15, 5.86], "O45": [3.25, 2.19, 2.09], "O49": [5.54, 8.94, 6.97], "O50": [0.8, 3.35, 1.18], "O51": [8.86, 7.1, 0.21], "O52": [2.52, 5.8, 3.65], "O54": [9.41, 3.05, 7.31], "O58": [3.16, 5.04, 1.02], "O62": [6.73, 2.06, 9.27], "O63": [6.79, 5.49, 0.71], "O66": [3.59, 1.2, 5.6], "O69": [6.36, 0.57, 6.14], "O71": [0.42, 3.79, 3.64], "O74": [2.82, 3.02, 4.4], "O76": [1.56, 7.61, 0.42], "O81": [5.69, 6.48, 7.91], "O86": [3.41, 4.25, 8.71], "O87": [5.82, 10.56, 8.64], "O89": [5.55, 1.52, 3.69], "Zr91": [10.46, 3.51, 5.35], "Zr93": [5.7, 4.88, 6.78], "Zr94": [4.45, -0.17, 6.87], "Zr100": [2.26, 3.87, 2.63], "Zr102": [10.52, 6.8, 9.82], "Zr104": [5.36, 7.88, 5.27], "Zr105": [7.48, 3.94, 10.44], "Zr107": [0.3, 3.45, 9.87], "Zr109": [3.0, 2.99, 6.53], "Cl110": [10.73, 5.93, 1.88]}}]}